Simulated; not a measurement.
{"formula": "AgCuHgGeTe4", "space_group": "I-4", "property": "surface energy and work function", "of": {"face": "(1 1 2)", "terminations": ["Te, with Te at 0.09 Å, Te at 0.19 Å, Te at 0.31 Å and AgCuHgGe at 1.04 Å beneath it as cut", "AgCuHgGe, with Te at 0.73 Å beneath it as cut"]}, "method": {"name": "r²SCAN+rVV10 on a slab", "program": "dft", "known_error": "In our r²SCAN tests, work functions were 0.2 eV too low on average and up to 0.7 (37 faces of 16 crystals), and five elements' mean surface energies within 21% of measurement; compounds' are untested."}, "notes": ["The surface stress is rough: in our test on one face of a metal, it went from 0.8 to 1.9 N/m with the mesh and the thickness.", "The cut breaks 1.5 Ag–Te (2.74 Å), 1.5 Cu–Te (2.54 Å), 1.5 Ge–Te (2.63 Å) and 1.5 Hg–Te (2.85 Å) bonds per nm², for the two new faces together.", "The slab's two sides differ, so its energy and stress are their means, and any pair of numbers is in the order of the terminations.", "The slab is bare and stoichiometric. A learned potential (PET-OMat) chose its cut and starting positions, from which r²SCAN+rVV10 relaxed it, with its middle held. A reconstruction may have been missed, and no other thickness was tried.", "The values leave out spin–orbit coupling.", "The remaining notes are on the crystal's structure and ground state.", "r²SCAN+rVV10 puts Cu's and Ag's filled d levels too high, so such a compound's gap is typically 0.6 to 1.1 eV too narrow, and can close."], "values": {"mean_surface_energy_J_per_m2": 0.46, "work_function_eV": [5.7, 4.55], "mean_tensile_surface_stress_averaged_over_directions_N_per_m": 0.4, "outer_atoms_move_out_from_slab_middle_A": [{"Te": 0.05}, {"Hg": -0.68, "Ge": 0.57, "Ag": -0.55, "Cu": -0.58}]}, "structure": {"cell": {"a": 6.292, "c": 12.058}, "sites": [["Ag", "2a", 0, 0, 0], ["Cu", "2b", 0, 0, 0.5], ["Hg", "2c", 0, 0.5, 0.25], ["Ge", "2d", 0, 0.5, 0.75], ["Te", "8g", 0.2211, 0.2521, 0.6177]], "relaxed_in": "r²SCAN+rVV10", "starting_structure": "a calculated one from the Open Quantum Materials Database", "slab": {"atoms": 24, "thickness_A": 10.7, "surface_cell": {"a": 7.49, "b": 8.9, "gamma": 90.0}}}, "ground_state": {"method": "r²SCAN+rVV10", "program": "dft", "energy_above_hull_meV_per_atom": 8, "magnetic_order": "none"}, "run_times": {"this_property": ["The learned potential PET-OMat, first guess at the structure, which DFT may not use (8 atoms): 9 s on 4 vCPUs (AMD EPYC).", "The learned potential PET-OMat, screening and relaxations of candidate slabs, 3 runs (at most 112 atoms): from 64 s (1 face) to 5.7 min (14 faces) on 16 vCPUs, summing to 8.6 min.", "r²SCAN+rVV10 relaxation in a fixed cell, 7 runs (cell with vacuum): from 86 s (24 atoms, 25 k-points, 5 steps) to 9.6 min (48 atoms, 18 k-points, 19 steps) on 16 vCPUs, summing to 32 min.", "r²SCAN+rVV10 single point, 11 runs: from 59 s (8 atoms, 891 k-points) to 3.8 min (48 atoms, 45 k-points, cell with vacuum) on 16 vCPUs, summing to 24 min.", "r²SCAN+rVV10 single point (8 atoms, 864 k-points): 2.7 min on 4 vCPUs (AMD EPYC 9R45).", "r²SCAN+rVV10 single point with band energies, 4 runs (cell with vacuum): from 2.6 min (24 atoms, 72 k-points, bands at 20 k-points) to 5.4 min (48 atoms, 40 k-points, bands at 17 k-points) on 16 vCPUs (AMD EPYC), summing to 18 min.", "Together these used 22 vCPU-hours.", "These runs were for 7 cuts of its faces together."]}}